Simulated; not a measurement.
{"formula": "CrNiIr2", "space_group": "Pmmm", "property": "optical response and colour of a metal", "method": {"name": "r²SCAN", "program": "dft", "known_error": "In our tests on 21 metals, its reflectance near 633 nm missed the measured one by 4 percentage points in the median, but by 19 to 28 in copper, TiN and AuAl₂, and in an earlier test by 38 in VN."}, "notes": ["The spectrum is that of independent particles, without local fields or spin–orbit coupling. The free electrons' damping isn't calculated, but taken as 0.1 eV. The transitions between bands are smeared by 0.1 eV, and their lifetimes, which would smooth peaks and dips, are left out.", "A reflectance is a flat surface's at normal incidence, and the colour is that of its mirror reflection in daylight. They and ε are means over polarisations. The film is free-standing and has that mean ε, and the sunlight is AM1.5G. The sphere is far smaller than the wavelength, and a value for a range is a mean over photon energy.", "These are the figures of the magnetic order that is given, and can change much with that order. The plasma energy and colour can be far off if the moments are false.", "The lowest plasmon is taken as the first energy at which ε₁ rises through zero with an ε₂ under 2, or under 5 if that zero is sharp.", "The remaining notes are on the crystal's structure and ground state.", "r²SCAN puts the magnetic metals Cr, Fe and Co too low in energy beside many of their compounds, so one that has been made can seem unstable, most of all where that element is among its competing phases.", "r²SCAN can give a metal moments that are too large, or that the real one lacks, and can choose the wrong order."], "caution": "The crystal's structure or ground state is in some doubt; see the notes after the results.", "values": {"unscreened_plasma_energy_of_free_electrons_eV": 5.11, "least_unscreened_plasma_energy_over_polarisations_eV": 4.35, "polarisation_of_plasmon_and_onset": "along c", "lowest_plasmon_eV": null, "interband_onset_eV": null, "reflectance_percent": {"450 nm": 65, "550 nm": 67, "633 nm": 69, "650 nm": 69}, "permittivity_at_633_nm": {"ε1": -13, "ε2": 35}, "interband_ε2": {"0.5 eV": 144, "0.75 eV": 93, "1 eV": 68, "1.25 eV": 56, "1.5 eV": 46, "2 eV": 34, "3 eV": 23, "5 eV": 6.5}, "plasmonic_quality_−ε1/ε2_at_633_nm": 0.36, "colour_CIELAB": {"L*": 86, "a*": 1, "b*": 2, "C*": 2}, "sunlight_absorbed_by_an_opaque_piece_percent": 28, "daylight_through_a_10_nm_film_percent": 12, "width_of_hyperbolic_range_eV": 0.0, "absorption_of_a_small_sphere_in_water_um2_per_um3": {"400 to 700 nm": 9.0, "700 to 1350 nm": 2.6}, "mean_interband_ε2_from_800_to_2500_nm": 75}, "structure": {"cell": {"a": 2.679, "b": 3.621, "c": 5.333}, "sites": [["Cr", "1a", 0, 0, 0], ["Ni", "1c", 0, 0, 0.5], ["Ir", "2t", 0.5, 0.5, 0.2524]], "relaxed_in": "r²SCAN", "starting_structure": "a calculated one from the Alexandria database"}, "ground_state": {"method": "r²SCAN", "program": "dft", "energy_above_hull_meV_per_atom": 83, "magnetic_order": "ferrimagnetic", "kind_of_order_is_decided_in_this_method": false}, "notes_on_the_results": {"notes": ["The free electrons' plasma energy is 5.11 eV (5.1 along a, 4.4 along b and 5.7 along c). The plasmon is given for light polarised along c, where the crystal conducts best. That polarisation's ε₁ first rises through zero at 10.48 eV, but with an ε₂ of 2.8 that is too damped to count as a plasmon. With such a loss a zero counts only if its width is under a fifth of its energy, and this one's width is 8.68 eV. That polarisation has no plasmon up to 24 eV.", "For light polarised along c, the ε₂ of the transitions between bands is already over 1 at 0.3 eV, the lowest energy that is looked at, so no onset is given.", "At 633 nm, depending on the polarisation, it reflects 67% along a, 69% along b and 70% along c, a contrast of 3 points.", "The absorption of a small sphere of it in water has no strong, clear peak between 0.5 and 5 eV, but rises to 71 μm² per μm³ by 5 eV. The sphere's plasmon needs ε₁ near −3.5 and a small ε₂.", "The remaining notes are on the crystal's structure and ground state.", "The magnetic order is undecided, since the lowest states are too close to rank with confidence."]}, "run_times": {"this_property": ["r²SCAN single point with independent-particle optics (8 atoms, 810 k-points, 405-point k-mesh for the optics, 143 bands, k·p interpolation between the k-points, spin-polarised): 2.1 min on 16 vCPUs (AMD EPYC)."]}}